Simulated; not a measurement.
{"what": "The passage of one Pd atom through monolayer InSe with one Se vacancy in the upper face.", "series": ["Metals through monolayer InSe with one Se vacancy in the upper face (the metal changes)", "Pd through openings in monolayer InSe (the opening changes)", "Pd through sheets with one chalcogen vacancy in the upper face (the sheet changes)"], "method": "Plane-wave PAW DFT in our DFT code, with a smooth cutoff about 450 eV, Gaussian smearing of 0.01 eV, a dipole correction and a search for lower electronic states at each minimum and top. Structures, and every value that names no other method, are from r²SCAN+rVV10 on Γ alone, at its own lattice constant. The values of HSE06+rVV10, rev-vdW-DF2, RPBE are single points at those structures, and not their own minima or saddles. HSE06's rVV10 has our DFT code's own fitted damping. RPBE has no dispersion. Each value under energies includes the change that r²SCAN+rVV10 gave on a Γ-centred 3×3 k-mesh. The periodic cell is neutral, with one guest, and the sheet free-standing, with no substrate, metal film or field. Energies are static, with no zero-point or thermal terms, and with collinear spin and no spin–orbit coupling.", "search": "The learned potential PET-MAD-S 1.6 proposed the structures: it dropped the atom on up to ten spots of each face (or of one, where they're alike) and put it at 16 random places in the sheet, all within 2.9 Å of the defect's middle, and relaxed 3 ways through, of which 1 had its minima relaxed in DFT. The minima and tops given here were then relaxed in r²SCAN+rVV10, with every atom free and the cell fixed, the tops by a climbing elastic band. The atom was also dropped into the widest channel in r²SCAN+rVV10 itself. The path is the lowest over all those hops, which may be joined through copies by symmetry. Hops that looked far lower than the highest weren't climbed. No path was tried on which the atom stays behind in place of one of the sheet's, so a lower route may exist.", "lab_check": "The barriers are unchecked, as we found no measured one for a metal's passage through a known opening. Against related measurements, mostly on supported sheets or bulk crystals, r²SCAN+rVV10 missed two of our marks. Taking a top under the free atom's energy plus 0.3 eV as passable, it gave 4 of 5 reported outcomes (3 of them inferred with DFT's help), but not the only one that was blocked, Au at bilayer silica. For K on graphene it gave a binding 46% (0.46 eV) stronger, and a height just over 7% lower, than those on graphite, against marks of 25% and 7%. It met our marks on 6 bond lengths in graphene's holes (1.2% off on average; 4 are EXAFS fits of N-doped carbon powders) and on adatoms' sites and magnetism (5 of 6 right, but not Co's site).", "known_errors": "The search can miss a lower path or minimum. A second one, with other random starts and twice the effort, moved 5 of 58 random cases' barriers by over 0.1 eV: one down by 0.4 eV (53%), and four up by 8 to 14%. Another learned potential led DFT to a barrier over 0.1 eV lower in 2 of 27 (by 4 to 5%), and to such a deeper minimum in 1 of 28 (by 7% of its binding). Cells about twice as large moved 10 barriers by 0.05 eV on average (1.5% of their mean, but 45% of the smallest), and their binding energies by up to 7%, though the cases that depend most on the k-mesh weren't among them. In 4 cases VASP, on the same structures, differed by up to 0.02 eV in the barrier (at most 8%) and up to 0.13 eV in the binding energy (29% of that one).", "definitions": "A minimum counts if the guest has pulled none of the sheet's atoms from its place and lies within 3.7 Å of the defect's axis, or else only where no other was found. A landing is the lowest such one that an atom dropped from that side relaxed into, which can lie within the sheet, or at which the proposed paths stopped at over 3.2 Å from the middle on that side, if the way from there has the same top. A barrier is the path's top over that landing, so it leaves out the energy to get away again afterwards. The binding energy is the free atom's and the empty sheet's, less that of the deepest minimum that counts, which needn't lie on the path. A height is over the sheet's middle plane, as that lies about the atom. The solid metal is fcc Pd. An atom is out of its place if it has lost over half of its bonds or, except at a landing, if the guest has taken its site. Such exchanges weren't searched for, and can lie much deeper.", "empty_sheet": {"cell": "In32Se31", "unstrained_lattice_constant_A": 4.007, "faces_are_alike": false, "widest_straight_channel_radius_to_the_nuclei_A": 2.16, "cell_moment_muB": {"r²SCAN+rVV10": 0.0, "HSE06+rVV10": 0.0, "rev-vdW-DF2": 0.0, "RPBE": 0.0}, "highest_filled_and_lowest_empty_level_from_the_upper_vacuum_eV": {"r²SCAN+rVV10": [-5.92, -4.2], "HSE06+rVV10": [-6.11, -4.07]}, "about": "This is the lowest form that was found from starts near the plain cut. One whose atoms have hopped to other sites could be lower.", "largest_move_as_the_opening_relaxed_A": 0.35}, "free_atom_moment_muB": {"r²SCAN+rVV10": 0.0, "HSE06+rVV10": 0.0, "rev-vdW-DF2": 0.0, "RPBE": 0.0}, "outcome": "A trap lies on the path, out of which the atom has to climb about 2.3 eV in r²SCAN+rVV10, more than the barrier from above. On the way from below the atom meets a trap, out of which it has to climb about 1.6 eV in r²SCAN+rVV10, more than the barrier from that side.", "energies": {"barrier_from_above_eV": {"r²SCAN+rVV10": 1.54, "HSE06+rVV10": 1.46, "rev-vdW-DF2": 1.38, "RPBE": 1.54}, "barrier_from_below_eV": {"r²SCAN+rVV10": 0.13, "HSE06+rVV10": 0.14, "rev-vdW-DF2": 0.14, "RPBE": 0.22}, "binding_energy_eV": {"r²SCAN+rVV10": 5.27, "HSE06+rVV10": 4.79, "rev-vdW-DF2": 4.72, "RPBE": 3.87}, "top_over_the_free_atom_eV": {"r²SCAN+rVV10": -3.01, "HSE06+rVV10": -2.54, "rev-vdW-DF2": -2.65, "RPBE": -1.68}, "top_over_the_deepest_minimum_eV": {"r²SCAN+rVV10": 2.25, "HSE06+rVV10": 2.25, "rev-vdW-DF2": 2.07, "RPBE": 2.18}, "deepest_minimum_over_the_solid_metal_eV": {"r²SCAN+rVV10": -0.83}, "top_over_the_solid_metal_eV": {"r²SCAN+rVV10": 1.43}}, "landing_from_above": {"nearest_neighbours_A": {"In": [2.6, 2.6, 2.6]}, "guest_hirshfeld_moment_muB": 0.0, "guest_bader_charge_e": -0.45, "largest_move_of_a_sheet_atom_A": 0.19, "cell_moment_muB": {"r²SCAN+rVV10": 0.0, "HSE06+rVV10": 0.0, "rev-vdW-DF2": 0.0, "RPBE": 0.0}, "highest_filled_and_lowest_empty_level_from_the_upper_vacuum_eV": {"r²SCAN+rVV10": [-6.07, -3.96], "HSE06+rVV10": [-6.29, -3.88]}}, "landing_from_below": {"nearest_neighbours_A": {"Se": [2.52, 2.52, 2.58], "In": [2.61, 2.64, 2.64]}, "guest_hirshfeld_moment_muB": 0.0, "guest_bader_charge_e": -0.2, "largest_move_of_a_sheet_atom_A": 0.27, "cell_moment_muB": {"r²SCAN+rVV10": 0.0, "HSE06+rVV10": 0.0, "rev-vdW-DF2": 0.0, "RPBE": 0.0}, "highest_filled_and_lowest_empty_level_from_the_upper_vacuum_eV": {"r²SCAN+rVV10": [-5.89, -4.29], "HSE06+rVV10": [-6.09, -4.16]}}, "top_of_the_path": {"nearest_neighbours_A": {"In": [2.56, 2.56, 2.59], "Se": [2.65, 2.65]}, "guest_hirshfeld_moment_muB": 0.0, "guest_bader_charge_e": -0.23, "largest_move_of_a_sheet_atom_A": 0.31, "cell_moment_muB": {"r²SCAN+rVV10": 0.0, "HSE06+rVV10": 0.0, "rev-vdW-DF2": 0.0, "RPBE": 0.0}, "highest_filled_and_lowest_empty_level_from_the_upper_vacuum_eV": {"r²SCAN+rVV10": [-5.86, -4.24], "HSE06+rVV10": [-6.14, -4.13]}, "energy_of_bending_the_sheet_alone_eV": 0.58}, "structures": {"about": "Cartesian positions in Å, from r²SCAN+rVV10, of the guest and of 24 of the sheet's atoms about its way.", "cell": [[16.03, 0.0, 0.0], [-8.015, 13.882, 0.0], [0.0, 0.0, 19.0]], "empty": ["In -1.70 0.98 1.35", "In -1.94 1.12 -1.46", "Se 0.00 0.00 -2.88", "Se -1.94 3.34 2.62", "Se -2.00 3.47 -2.66", "In 1.97 -5.74 1.42", "In 0.00 -1.97 1.35", "In 0.00 -2.24 -1.46", "Se 1.92 -3.35 2.62", "Se 2.01 -3.47 -2.66", "In 1.70 0.98 1.35", "In 1.94 1.12 -1.46", "Se 3.86 0.01 2.62", "Se 4.01 0.00 -2.66", "Se 1.94 3.34 2.62", "Se 2.00 3.47 -2.66", "In 4.00 -2.31 1.38", "In 4.02 -2.32 -1.40", "In 5.96 1.16 1.42", "In 6.00 1.16 -1.37", "Se -3.86 0.01 2.62", "Se -4.01 0.00 -2.66", "Se -1.92 -3.35 2.62", "Se -2.01 -3.47 -2.66"], "landing_from_above": ["Pd 0.00 0.00 2.80", "In -1.86 1.07 1.34", "In -1.97 1.14 -1.45", "Se 0.00 0.00 -2.79", "Se -1.97 3.40 2.64", "Se -2.01 3.48 -2.67", "In 1.99 -5.76 1.42", "In 0.00 -2.15 1.33", "In 0.00 -2.28 -1.45", "Se 1.96 -3.41 2.65", "Se 2.01 -3.48 -2.68", "In 1.86 1.08 1.33", "In 1.97 1.14 -1.45", "Se 3.93 0.01 2.64", "Se 4.02 -0.01 -2.68", "Se 1.97 3.40 2.64", "Se 2.00 3.48 -2.68", "In 4.00 -2.31 1.39", "In 4.01 -2.31 -1.39", "In 5.99 1.16 1.42", "In 6.00 1.16 -1.37", "Se -3.93 0.01 2.65", "Se -4.02 0.00 -2.67", "Se -1.96 -3.41 2.64", "Se -2.01 -3.48 -2.68"], "landing_from_below": ["Pd 2.04 -1.18 -2.61", "In -1.65 0.96 1.41", "In -1.96 1.13 -1.38", "Se -0.16 0.09 -3.02", "Se -1.92 3.33 2.64", "Se -2.02 3.47 -2.63", "In 1.98 -5.75 1.48", "In -0.04 -2.01 1.29", "In -0.10 -2.28 -1.53", "Se 1.92 -3.32 2.56", "Se 1.97 -3.69 -2.81", "In 1.71 1.04 1.29", "In 1.92 1.23 -1.53", "Se 3.83 0.00 2.56", "Se 4.18 0.14 -2.81", "Se 1.95 3.35 2.63", "Se 2.00 3.55 -2.72", "In 4.02 -2.32 1.31", "In 4.08 -2.36 -1.48", "In 5.97 1.16 1.48", "In 6.04 1.18 -1.28", "Se -3.85 0.00 2.64", "Se -4.01 0.01 -2.63", "Se -1.93 -3.36 2.63", "Se -2.07 -3.50 -2.72"], "top_of_the_path": ["Pd 2.04 -1.18 -1.35", "In -1.66 0.96 1.31", "In -1.96 1.13 -1.48", "Se -0.09 0.05 -2.97", "Se -1.92 3.31 2.60", "Se -2.01 3.50 -2.66", "In 1.97 -5.74 1.44", "In -0.05 -1.94 1.30", "In -0.26 -2.29 -1.55", "Se 1.89 -3.33 2.56", "Se 2.03 -3.49 -2.64", "In 1.66 1.01 1.30", "In 1.85 1.37 -1.55", "Se 3.83 0.02 2.56", "Se 4.04 -0.01 -2.64", "Se 1.97 3.36 2.65", "Se 2.00 3.62 -2.76", "In 4.06 -2.34 1.42", "In 4.28 -2.47 -1.35", "In 5.96 1.16 1.44", "In 5.98 1.16 -1.34", "Se -3.83 0.01 2.60", "Se -4.04 -0.01 -2.66", "Se -1.92 -3.39 2.65", "Se -2.13 -3.54 -2.76"]}, "run_times": ["relaxation with r²SCAN+rVV10 in our DFT code (4 atoms): 9 s on 8 vCPUs (AMD EPYC).", "starting structures, relaxed by the learned potential PET-MAD-S 1.6 (63 atoms): 28 s on 4 vCPUs (AMD EPYC).", "r²SCAN+rVV10 relaxations in our DFT code, with searches for lower electronic states, 22 runs (63 to 64 atoms): 47 to 208 s each on 16 vCPUs (AMD EPYC, Intel Xeon).", "a search for resting places and paths, by the learned potential PET-MAD-S 1.6 (64 atoms): 340 s on 8 vCPUs (Intel Xeon).", "r²SCAN+rVV10 climbing elastic band in our DFT code, with a search for lower electronic states at its top, 2 runs (64 atoms): 338 to 601 s each on 16 vCPUs (AMD EPYC, Intel Xeon).", "single points in our DFT code, with searches for lower electronic states, by r²SCAN+rVV10, rev-vdW-DF2, RPBE, 6 runs (1 to 64 atoms): 143 to 786 s each on 16 vCPUs (AMD EPYC, Intel Xeon).", "HSE06+rVV10 single point in our DFT code, started from r²SCAN+rVV10's, with searches for lower electronic states, 6 runs (1 to 64 atoms): 25 to 34 s each on one H200.", "single points in our DFT code, with searches for lower electronic states, by r²SCAN+rVV10 (63 atoms): 137 s on 16 vCPUs (Intel Xeon).", "r²SCAN+rVV10 relaxation of the solid metal in our DFT code (1 atoms): 8 s on 8 vCPUs (AMD EPYC)."]}